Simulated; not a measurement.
{"formula": "Ba2PdIn7", "space_group": "P-4m2", "property": "orbital make-up of the electronic states", "method": {"name": "r²SCAN, with Löwdin's projections of the states", "program": "our DFT code", "known_error": "In our tests on 61 crystals, our DFT code and VASP agreed within 0.05 eV on a centre and 1 point on a share nine times in ten, but another choice of orbitals often changes a share by 10 to 60% of itself, and typically moves a centre by 0.1 eV, or by 0.3 for an early metal's d and 0.7 for a metal's p."}, "notes": ["Our DFT code projects the states on free atoms' orbitals, made orthogonal by Löwdin's method, and our own script averages over energy, so counts and shares are approximate.", "A shell's centre is the mean energy of the middle 80% of its filled states, over all its element's atoms, and its marks are the means around their 10% and 90% points. Its count includes its share of the bonds, so a formally empty shell has one too.", "Energies are from the Fermi level, and states are counted down to −12 eV, or −17 for Ba 5p, In 5s and In 5p. A shell may have gaps between its marks, so its centre is a mean and needn't be a level. Weight in a distant band can pull a mark far out, and the centre too.", "Densities of states are of both spins, and are converged to about 5%, except beside narrow peaks and in dips. Those at the Fermi level are averaged over about 0.1 eV, so beside a steep edge they take in its tail.", "The rest of the states lies in shells that aren't named, such as most elements' outer s, or in no orbital, as between the atoms. Most metals' empty p shells aren't projected on, so their neighbours' counts and shares take in part of that weight.", "The empty d shell of Ba is projected on for the shares, and not for the counts.", "The d shell of Ba is wide enough to take in part of the neighbours' states, so its weight at the Fermi level can be too high.", "These states are calculated without spin–orbit coupling, which would split Ba 5p and In 5p."], "values": {"filled_shells": {"Ba 5p": {"electrons_per_atom": 6.0, "centre_eV": -14.0, "lower_mark_eV": -14.1, "upper_mark_eV": -13.7}, "Pd 4d": {"electrons_per_atom": 9.5, "centre_eV": -2.47, "lower_mark_eV": -3.2, "upper_mark_eV": -1.5}, "In 5s": {"electrons_per_atom": 1.1, "centre_eV": -5.72, "lower_mark_eV": -8.3, "upper_mark_eV": -2.0}, "In 5p": {"electrons_per_atom": 2.3, "centre_eV": -2.74, "lower_mark_eV": -7.4, "upper_mark_eV": -0.5}}, "states_at_the_fermi_level_per_eV_per_atom": 0.45, "mean_states_per_eV_per_atom_in_ranges_from_the_fermi_level": {"−1.5 to 0 eV": 0.48, "−0.3 to 0 eV": 0.49, "0 to 0.3 eV": 0.35, "0 to 1.5 eV": 0.36}, "shares_at_the_fermi_level_percent": {"In 5p": 56, "Ba 5d": 22, "In 5s": 10, "Pd 4d": 6, "the rest": 6}, "states_at_the_fermi_level_per_eV_per_atom_of_its_element": {"Ba 5d": 0.5, "Pd 4d": 0.27, "In 5s": 0.062, "In 5p": 0.36}}, "structure": {"cell": {"a": 4.908, "c": 11.923}, "sites": [["Ba", "2g", 0, 0.5, 0.2409], ["Pd", "1a", 0, 0, 0], ["In", "1b", 0.5, 0.5, 0], ["In", "1c", 0.5, 0.5, 0.5], ["In", "1d", 0, 0, 0.5], ["In", "2g", 0, 0.5, 0.6415], ["In", "2g", 0, 0.5, 0.8832]], "relaxed_in": "r²SCAN", "starting_structure": "a calculated one from the Alexandria database"}, "ground_state": {"method": "r²SCAN", "program": "our DFT code", "energy_above_hull_meV_per_atom": 50, "magnetic_order": "none"}, "notes_on_the_results": {"notes": ["Within 1.5 eV of the Fermi level the density of states, per eV and atom and averaged over about 0.1 eV, is highest (0.66) at the upper end of that range. Within 1.5 eV of the Fermi level it is lowest (0.13) at +0.90 eV."]}, "run_times": {"this_property": ["Our DFT code, r²SCAN single point with density of states, 2 runs (10 atoms, 147 k-points, 1,176-point k-mesh for the density of states): 35 to 37 s each on 16 vCPUs (AMD EPYC).", "Of these, the runs added for the analysis of the shells (methods run: r²SCAN) used 9.9 vCPU-minutes.", "Of these, the runs added for the analysis of the Fermi level (methods run: r²SCAN) used 9.3 vCPU-minutes.", "A calculation may also rest on runs that weren't added for it."]}}